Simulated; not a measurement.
{"formula": "Li8Nb2O9", "space_group": "P-1", "property": "point defect", "of": {"defect": "Li on Nb's site", "site": ["Nb", "2i", 0.1413, 0.1245, 0.8565]}, "method": {"name": "HSE06 supercell at one k-point, with the atoms held where r²SCAN left them after a search in PBEsol, and corrected for its size", "program": "VASP 6.6.1, with our DFT code for the band gap and the permittivities, and pydefect 0.10.1 for the correction"}, "notes": ["The remaining notes are on the crystal's structure and ground state.", "In a wide-gap oxide of Ti, V, Nb, Ta, Mo or W, the gap in r²SCAN is typically 0 to 15% below the measured edge of absorption, by our tests."], "caution": "Some of these results are doubtful; see the notes after them.", "values": {"stable_charges": null, "transition_levels": null}, "structure": {"cell": {"a": 5.845, "b": 8.763, "c": 15.144, "alpha": 87.15, "beta": 79.16, "gamma": 70.65}, "sites": [["Li", "2i", 0.0216, 0.1257, 0.0429], ["Li", "2i", 0.0672, 0.6216, 0.462], ["Li", "2i", 0.0913, 0.8776, 0.7368], ["Li", "2i", 0.0957, 0.4083, 0.1429], ["Li", "2i", 0.1705, 0.6239, 0.2383], ["Li", "2i", 0.1751, 0.8702, 0.5372], ["Li", "2i", 0.2056, 0.3732, 0.9605], ["Li", "2i", 0.2445, 0.909, 0.3459], ["Li", "2i", 0.2856, 0.6274, 0.0498], ["Li", "2i", 0.2897, 0.3758, 0.7625], ["Li", "2i", 0.3297, 0.1289, 0.4456], ["Li", "2i", 0.3684, 0.8394, 0.1599], ["Li", "2i", 0.416, 0.3789, 0.5235], ["Li", "2i", 0.4395, 0.8771, 0.9781], ["Li", "2i", 0.4496, 0.1246, 0.261], ["Li", "2i", 0.4741, 0.6589, 0.6483], ["Nb", "2i", 0.0065, 0.3735, 0.3498], ["Nb", "2i", 0.1413, 0.1245, 0.8565], ["Nb", "2i", 0.2426, 0.1274, 0.6385], ["Nb", "2i", 0.3924, 0.6237, 0.8553], ["O", "2i", 0.0229, 0.3555, 0.8567], ["O", "2i", 0.0367, 0.1369, 0.5546], ["O", "2i", 0.0422, 0.8739, 0.2523], ["O", "2i", 0.1005, 0.6342, 0.9404], ["O", "2i", 0.1034, 0.3764, 0.6574], ["O", "2i", 0.1302, 0.1431, 0.3436], ["O", "2i", 0.1462, 0.8877, 0.0629], ["O", "2i", 0.193, 0.6235, 0.7494], ["O", "2i", 0.2053, 0.3842, 0.4365], ["O", "2i", 0.2638, 0.8731, 0.8429], ["O", "2i", 0.2775, 0.6142, 0.5593], ["O", "2i", 0.3094, 0.3725, 0.2471], ["O", "2i", 0.3401, 0.113, 0.9437], ["O", "2i", 0.359, 0.8961, 0.643], ["O", "2i", 0.4217, 0.364, 0.0563], ["O", "2i", 0.4238, 0.1251, 0.7506], ["O", "2i", 0.4747, 0.8575, 0.441], ["O", "2i", 0.4882, 0.6059, 0.1558]], "relaxed_in": "r²SCAN", "starting_structure": "a calculated one from the Materials Project"}, "ground_state": {"method": "r²SCAN", "program": "our DFT code", "energy_above_hull_meV_per_atom": 0, "magnetic_order": "none"}, "notes_on_the_results": {"notes": ["Charges from +2 to −4 were calculated, in a supercell of 152 atoms whose images lie 8.8 Å apart. There, at one mean-value k-point, away from Γ, VASP relaxed 29 defect structures with PBEsol, and then, with r²SCAN, the best at each charge that the defect held. A relaxation stops, often at its first step in the second functional, once it is predicted to gain under 4 meV more in the first or 8 meV in the second, and that gain is counted. One that runs out of steps may have up to 50 meV left. The size correction (after Kumagai and Oba) uses a static permittivity of 18 to 21 by axis. Of three sites it is on the one that is lowest at a charge of −4, by 0.07 and 0.17 eV in PBEsol. Its other charges were started only there, and on another site its levels may differ. Of the four sites that Nb has, only three were calculated.", "VASP then ran HSE06 on seven of the defect's structures and on the perfect cell, with the atoms held. Those are the states that were stable in r²SCAN or might become so, and the hybrid hasn't tested any other charge. The valence-band top is the perfect cell's highest level, moved by r²SCAN's step from its k-point to the true top, and the gap of 4.9 eV is HSE06's by our DFT code.", "Its levels in HSE06 aren't settled, since not every run finished soundly.", "Counting from the valence-band top, the study from r²SCAN's energies, in the same gap, has (+2/+1) at 0.45 eV; (+1/0) at 1.12 eV; (0/−1) at 2.10 eV; (−1/−2) at 2.37 eV; (−2/−3) at 2.69 eV; (−3/−4) at 3.20 eV. Not all of that study's levels are settled.", "These further numbers aren't settled. By HSE06's own states, at +1, 0, −1, −2, −3 and −4, (+1/0) lies 0.88 eV above the valence-band top, (0/−2) lies 2.29 eV above the valence-band top and (−2/−4) lies 1.96 eV below the conduction-band bottom."], "on_the_method": {"known_error": "This sort of defect wasn't checked systematically, but donors' levels deeper than 0.1 eV were 0.3 eV from measured ones on average, and anion vacancies' 0.5 eV."}}, "run_times": {"this_property": ["Our DFT code, r²SCAN single point (76 atoms, 16 k-points): 25 s on 4 vCPUs (Intel Xeon 6975P-C).", "Our DFT code, HSE06 single point with band energies (76 atoms, 12 k-points, bands at 3 k-points): 5.0 min on 32 vCPUs (Intel Xeon).", "Our DFT code, r²SCAN single point with band energies (76 atoms, 30 k-points, bands at 4 k-points): 11 s on 16 vCPUs (AMD EPYC).", "Our DFT code, r²SCAN DFPT Γ-point phonons, permittivity and Born charges with their ground state (76 atoms, 16 k-points, further k-points of its own for the field's response): 13 s on one H100 GPU.", "pydefect, finite-size charge corrections, 34 runs: 2 to 4 s each on 4 vCPUs, summing to 1.7 min.", "Its runs, timed or not, include those on the perfect crystal, and the semilocal search for the defect's structures."]}}